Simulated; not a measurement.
{"material": "MgAg", "space_group": "Pm-3m (221)", "method": "Plane-wave PAW DFT in our DFT code, on a perfect, fully ordered crystal, which may really be disordered, or stable only at another pressure or temperature. The main method, r²SCAN, relaxed it at 0 K within its space group, and searched its primitive cell for a lower electronic or magnetic state. Its Fermi surface is in r²SCAN, PBEsol, LAK (the meta-GGA of Lebeda, Aschebrock and Kümmel), HSE06 and r²SCAN with spin–orbit coupling, all from that structure and any moments, with no further search. Spin–orbit coupling is left out unless it's named. The interpolated bands were cut into sheets at a row of energies, for a thermal mean at 295 K, and Chambers's formula was summed over the electrons' semiclassical orbits on them, without magnetic breakdown. Except in any section on phonons, the scattering isn't calculated. Every state is assumed to have either the same mean free path λ or the same relaxation time, whose size then cancels from the weak-field Hall coefficient.", "definitions": "The Hall tensor R is that of E = (R B) × J, and is negative for electrons. Its mean is a third of its trace. The Hall density is 1/|eR|, from that mean, and counts the carriers only for a single round pocket. ρλ is the resistivity times an equal path, and its mean is that of the mean conductivity. The Hall mobility is the size of the mean R over the mean resistivity, so in an anisotropic metal it mixes directions. It's left out where the anisotropy is extreme, or puts it above the mobility for every choice of axes. The ballistic conductance is per area of the named plane. x lies along a, y in the plane of a and b, and z at right angles to both.", "tests": "Our tests, as shares of a Hall tensor's largest component (or of 0.5e-10 m³/C, if that is more), for assumed scattering: in the main method, finer meshes and sheets moved about 4,000 metals' tensors at 0 K by a median 0.3%, about one in 100 by over 10%, and the worst by 56%. Our own sum over the triangles stands in for the orbits where the usual sheets failed, where ρλ differs over tenfold between directions, or where the tensors at 0 and 295 K lie very far apart. In PBEsol, VASP with BoltzTraP2 repeated 131 cells of up to 8 atoms within a median 2.5% for equal paths and 5% for equal times, though a tenth were over about 20% off, and the worst 73%. The finer settings moved the mean transverse magnetoresistance at 100 T nm by a median 0.3% of itself and up to 20%, where it's over 0.001%. HSE06's k-mesh is twice as coarse as the others', and neither it nor the phonons' meshes were tested.", "lab_check": "Our Hall coefficients missed their lab check, which was fixed beforehand for equal paths. In 15 nonmagnetic compounds at room temperature, two of them silicides and none an aluminide, the main method's differed from the measured ones by a median 59%, with one sign wrong, and 5 of 14 elements' signs were wrong too. For equal times the compounds' differed by 57%, with no sign wrong. With the phonons' own scattering they differed by 39%, with no sign wrong, in the 14 that gave a value. Most of the measurements are of films or were read off figures, and three doubtful ones were left out. Other studies of three of our worst misses, which we looked for only afterwards, differ from those used by up to tenfold and lie nearer to ours, so these figures may overstate our errors up to twofold.", "series": ["Crystals in Pm-3m with 1 Ag and 1 X in the primitive cell: Hall coefficients", "Crystals in Pm-3m with 1 Mg and 1 X in the primitive cell: Hall coefficients"], "with_the_phonons'_scattering": {"method": "The linearised Boltzmann equation was solved at 295 K, at each functional's own 0 K lattice and without spin–orbit coupling, with harmonic phonons and their couplings from density-functional perturbation theory. It leaves out thermal expansion, anharmonicity, defects and all other scattering. The mean free path is ρλ over the resistivity, averaged over three axes.", "by_method": {"r²SCAN": {"Hall_coefficient_1e-10_m3_C": 0.383, "resistivity_uohm_cm": 3.67, "mean_free_path_nm": 25.2, "Hall_mobility_cm2_V_s": 10.0, "cell_lengths_A": [3.303, 3.303, 3.303]}, "PBEsol": {"Hall_coefficient_1e-10_m3_C": 0.414, "resistivity_uohm_cm": 3.68, "mean_free_path_nm": 24.7, "Hall_mobility_cm2_V_s": 11.0, "cell_lengths_A": [3.283, 3.283, 3.283]}, "RPBE": {"Hall_coefficient_1e-10_m3_C": 0.189, "resistivity_uohm_cm": 3.94, "mean_free_path_nm": 24.0, "Hall_mobility_cm2_V_s": 4.8, "cell_lengths_A": [3.38, 3.38, 3.38]}}, "the_resistivity's_lab_check": "This method missed its lab check. At room temperature the main method differed from the measured phonon-limited resistivities of 10 compounds by a factor of 1.6 on average (7 too low). Studies of one compound can differ by 70%. It differed from 16 less certain values, most of which include defects' resistance, by a factor of 1.9 on average (15 too low)."}, "Hall_coefficient_at_295_K_for_assumed_scattering_1e-10_m3_C": {"r²SCAN": {"equal_mean_free_paths": 0.557, "equal_relaxation_times": -0.031}, "PBEsol": {"equal_mean_free_paths": 0.523, "equal_relaxation_times": -0.068}, "LAK": {"equal_mean_free_paths": 0.578, "equal_relaxation_times": -0.028}, "HSE06": {"equal_mean_free_paths": 0.55, "equal_relaxation_times": -0.075}, "r²SCAN with spin–orbit coupling": {"equal_mean_free_paths": 0.538, "equal_relaxation_times": -0.061}}, "its_mean_for_equal_paths": {"sign": "All 5 methods with a value have it positive, though they share that assumption.", "range_across_methods_1e-10_m3_C": 0.055, "as_percent_of_their_mean_size": 10.0, "equal_times_give_the_opposite_sign_in": ["PBEsol", "HSE06", "r²SCAN with spin–orbit coupling"]}, "from_that_mean": {"r²SCAN": {"sign": "as of holes", "Hall_density_1e22_per_cm3": 11.2, "Hall_density_per_atom": 2.02, "Hall_mobility_for_each_nm_of_path_cm2_V_s": 0.603}, "LAK": {"sign": "as of holes", "Hall_density_1e22_per_cm3": 10.8, "Hall_density_per_atom": 1.95, "Hall_mobility_for_each_nm_of_path_cm2_V_s": 0.627}}, "by_band_in_r²SCAN_for_equal_paths": {"about": "The bands near the Fermi level, upwards in energy, but for those with next to no part. Two that a screw axis sticks together on a face of the zone count as one.", "bands": [{"percent_of_the_conductivity": 11.2, "part_of_the_mean_Hall_coefficient_1e-10_m3_C": 0.474}, {"percent_of_the_conductivity": 88.8, "part_of_the_mean_Hall_coefficient_1e-10_m3_C": 0.083}]}, "magnetoresistance": {"about": "The rise of the resistivity in a field, in % and to no finer than 0.001, for equal paths. It depends only on the field times the path. A mean is over fields and currents along x, y and z. These values have no lab check.", "transverse_mean": {"r²SCAN": {"100 T nm": 0.44, "1000 T nm": 16.0}, "PBEsol": {"100 T nm": 0.45, "1000 T nm": 17.0}, "LAK": {"100 T nm": 0.45, "1000 T nm": 16.0}, "HSE06": {"100 T nm": 0.46, "1000 T nm": 16.0}, "r²SCAN with spin–orbit coupling": {"100 T nm": 0.41, "1000 T nm": 16.0}}, "longitudinal_mean": {"r²SCAN": {"100 T nm": 0.18, "1000 T nm": 6.5}, "PBEsol": {"100 T nm": 0.18, "1000 T nm": 6.5}, "LAK": {"100 T nm": 0.17, "1000 T nm": 6.6}, "HSE06": {"100 T nm": 0.18, "1000 T nm": 6.6}, "r²SCAN with spin–orbit coupling": {"100 T nm": 0.19, "1000 T nm": 6.8}}}, "Fermi_surface": {"r²SCAN": {"rho_lambda_1e-16_ohm_m2": 9.24, "mean_speed_1e5_m_s": 14.0, "ballistic_conductance_1e15_S_m2": {"(001)": 0.791, "(110)": 0.798, "(111)": 0.849}}, "PBEsol": {"rho_lambda_1e-16_ohm_m2": 9.17, "mean_speed_1e5_m_s": 13.4, "ballistic_conductance_1e15_S_m2": {"(001)": 0.798, "(110)": 0.805, "(111)": 0.855}}, "LAK": {"rho_lambda_1e-16_ohm_m2": 9.23, "mean_speed_1e5_m_s": 14.1, "ballistic_conductance_1e15_S_m2": {"(001)": 0.793, "(110)": 0.798, "(111)": 0.85}}, "HSE06": {"rho_lambda_1e-16_ohm_m2": 9.18, "mean_speed_1e5_m_s": 15.3, "ballistic_conductance_1e15_S_m2": {"(001)": 0.797, "(110)": 0.802, "(111)": 0.855}}, "r²SCAN with spin–orbit coupling": {"rho_lambda_1e-16_ohm_m2": 9.27, "mean_speed_1e5_m_s": 14.0, "ballistic_conductance_1e15_S_m2": {"(001)": 0.788, "(110)": 0.796, "(111)": 0.847}}}, "at_0_K": {"Hall_coefficient_1e-10_m3_C": {"r²SCAN": {"equal_mean_free_paths": 0.557, "equal_relaxation_times": -0.03}}, "largest_change_of_a_component_with_finer_meshes_and_sheets_in_r²SCAN": {"equal_mean_free_paths": {"1e-10_m3_C": 0.001, "percent_of_the_largest_component": 0.1}, "equal_relaxation_times": {"1e-10_m3_C": 0.001, "percent_of_the_largest_component": 3.1}}}, "copper_calculated_likewise": {"Hall_coefficient_at_295_K_1e-10_m3_C": {"with_the_phonons'_scattering": {"r²SCAN": -0.399, "PBEsol": -0.389, "RPBE": -0.477}, "equal_mean_free_paths": {"r²SCAN": -0.357, "PBEsol": -0.358, "LAK": -0.35, "HSE06": -0.375}, "equal_relaxation_times": {"r²SCAN": -0.452, "PBEsol": -0.453, "LAK": -0.444, "HSE06": -0.472}}, "transverse_magnetoresistance_at_100_T_nm_percent": {"r²SCAN": 0.027, "PBEsol": 0.027, "LAK": 0.027, "HSE06": 0.028}}, "structure_in_r²SCAN": {"conventional_cell": {"lengths_A": [3.3033, 3.3033, 3.3033], "angles_deg": [90.0, 90.0, 90.0]}, "primitive_vectors_A": [[3.3033, 0.0, 0.0], [0.0, 3.3033, 0.0], [0.0, 0.0, 3.3033]], "fractional_sites": [["Mg", 0.0, 0.0, 0.0], ["Ag", 0.5, 0.5, 0.5]]}, "run_times": ["r²SCAN relaxation of the crystal, with a search for lower electronic states, in our DFT code (2 atoms): 31 s on 32 vCPUs (AMD EPYC).", "r²SCAN Fermi sheets at 295 K, with their orbits in a magnetic field, in our DFT code (2 atoms): 37 s on 16 vCPUs (Intel Xeon).", "r²SCAN Fermi sheets at 0 K, with their orbits in a magnetic field, in our DFT code, 2 runs (2 atoms): 10 to 15 s each on 16 vCPUs (AMD EPYC 9755, Intel Xeon).", "PBEsol Fermi sheets at 295 K, with their orbits in a magnetic field, in our DFT code (2 atoms): 23 s on 16 vCPUs (Intel Xeon).", "LAK Fermi sheets at 295 K, with their orbits in a magnetic field, in our DFT code (2 atoms): 54 s on 16 vCPUs (AMD EPYC 9755).", "HSE06 Fermi sheets at 295 K, with their orbits in a magnetic field, in our DFT code (2 atoms): 55 s on 16 vCPUs (Intel Xeon).", "r²SCAN with spin–orbit coupling Fermi sheets at 295 K, with their orbits in a magnetic field, in our DFT code (2 atoms): 35 s on 16 vCPUs (AMD EPYC).", "r²SCAN phonons and their Hall coefficient, in our DFT code (2 atoms): 187 s on 32 vCPUs (Intel Xeon).", "PBEsol relaxation of the crystal, with a search for lower electronic states, in our DFT code (2 atoms): 12 s on 32 vCPUs (AMD EPYC).", "PBEsol phonons and their Hall coefficient, in our DFT code (2 atoms): 119 s on 32 vCPUs (Intel Xeon).", "RPBE relaxation of the crystal, with a search for lower electronic states, in our DFT code (2 atoms): 45 s on 32 vCPUs (Intel Xeon).", "RPBE phonons and their Hall coefficient, in our DFT code (2 atoms): 102 s on 32 vCPUs (AMD EPYC)."]}